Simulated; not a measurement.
{"formula": "InPuSn2Cl8", "space_group": "P-1", "property": "refractive index and optical absorption", "method": {"name": "r²SCAN+rVV10 by independent particles, moved to HSE06's gap, without excitons, local fields, phonons or spin–orbit coupling", "program": "dft", "known_error": "We have no test on magnets, and in our tests on 54 other crystals with direct gaps over 1.2 eV, it missed the refractive index measured below the gap by 3% on average."}, "notes": ["Spin–orbit coupling, which is left out, splits a partly filled f shell, and may change the gap and this spectrum markedly.", "The onsets share the error of HSE06's gap. We have no test on such magnets, and in our tests on four magnetic dioxides of actinides HSE06 missed the measured gap by 0.3 eV on average.", "Coordinates of k are in the reciprocal axes of the conventional cell.", "The remaining notes are on the crystal's structure and ground state.", "A partly filled 5f shell has several states in r²SCAN, and a calculation can end in one that is up to 0.1 eV per atom above the lowest, with another gap and another ranking of the magnetic orders.", "r²SCAN puts the filled 5f levels of plutonium too high and the empty ones too low, so the real gap may be much wider than r²SCAN's, as it was by 1.5 to 2 eV in our tests of three dioxides.", "With spin–orbit coupling a gap in r²SCAN+rVV10 is usually too narrow, so it needn't be nearer the real one than the gap without.", "r²SCAN+rVV10 can choose the wrong magnetic order, or give one to a crystal that really has none."], "caution": "Some of these results are doubtful; see the notes after them.", "structure": {"cell": {"a": 5.947, "b": 6.632, "c": 9.246, "alpha": 84.4, "beta": 86.32, "gamma": 90.47}, "sites": [["In", "1a", 0, 0, 0], ["Pu", "1b", 0, 0, 0.5], ["Sn", "2i", 0.5354, 0.5125, 0.2405], ["Cl", "2i", 0.2254, 0.8307, 0.2775], ["Cl", "2i", 0.2672, 0.87, 0.7186], ["Cl", "2i", 0.261, 0.3458, 0.4635], ["Cl", "2i", 0.2541, 0.3809, 0.0771]], "relaxed_in": "r²SCAN+rVV10", "starting_structure": "a calculated one from the Alexandria database"}, "values": {"refractive_index_at_long_wavelengths": 1.93, "electronic_permittivity": 3.73, "refractive_index_at_589_nm": 1.98, "refractive_index_at_589_nm_by_polarisation": {"nearly perpendicular to the bc plane": 1.95, "at 29° from b": 1.98, "at 23° from c": 2.02}, "birefringence_at_long_wavelengths": 0.07, "birefringence_at_589_nm": 0.075, "abbe_number": 24, "onset_of_direct_absorption_at_1_per_μm_eV": 3.22, "onset_above_band_gap_eV": 0.39, "onset_of_direct_absorption_at_10_per_μm_eV": 5.1, "direct_absorption_at_589_nm_per_μm": 0, "efficiency_of_an_ideal_solar_cell_0.5_μm_thick_by_direct_absorption_percent": 1.6}, "ground_state": {"method": "r²SCAN+rVV10", "program": "dft", "energy_above_hull_meV_per_atom": 79, "magnetic_order": "ferromagnetic", "kind_of_order_is_decided_in_this_method": false}, "notes_on_the_results": {"notes": ["Every transition is moved up by 1.77 eV, which makes the least direct gap 2.86 eV, as in HSE06. The band gap in HSE06 is 2.83 eV, and without phonons nothing is absorbed between the two.", "The transition across r²SCAN+rVV10's least direct gap, at the zone-boundary point k = (0.5, 0.5, 0.5), is forbidden or nearly so: its Kane energy 2|p|²/m is under 0.01 eV. The first transition at that point whose mean Kane energy is 1 eV or more lies 2.38 eV higher.", "Direct absorption that is under 1 per μm, but can still matter in a thick piece, begins at the least direct gap of 2.86 eV.", "Some polarisation reaches 1 per μm at 3.10 eV, and each has done so by 3.88 eV. But they don't all reach it at once until 4.71 eV.", "Up to 10 eV, the mean ε₂, smoothed by 0.1 eV, has peaks of 4.9 at 6.5 eV and 5.1 at 8.2 eV.", "Sunlight (AM1.5G) offers 2.9 mA/cm² above the band gap of 2.83 eV, of which a film 500 nm thick on a mirror, with no reflection at its front, absorbs 0.7. With only the radiative loss of a perfect absorber with that gap, a film's efficiency would be 1.6%. That is as uncertain as the absorption near the edge.", "The shift exceeds the gap that it corrects, so the strength of the absorption near the edge is uncertain. Where that absorption is strong, the index is uncertain too, even at long wavelengths. In a magnet one shift for all transitions is crude, and those within an ion's own shell, which colour many such crystals, are missing. With Pu, spin–orbit coupling could lower the edge by anything from almost nothing to about 1.2 eV, and no value from this spectrum is corrected for that. If p, d or f levels of Pu form a band edge, spin–orbit coupling mixes them, which can brighten a weak or forbidden transition, though not one that parity forbids, and can shrink the spread between polarisations. r²SCAN+rVV10 misplaces the f levels of Pu, so the transitions from or to them are unreliable.", "The remaining notes are on the crystal's structure and ground state.", "The ground state's moments on plutonium are the spins alone, without the orbital moments that spin–orbit coupling brings. The real moments on plutonium, and their order, may be quite different, or they may vanish.", "The magnetic order is undecided, since the lowest states are too close to rank with confidence."]}, "run_times": {"this_property": ["HSE06 single point with band energies, 2 runs (12 atoms, 24 k-points, bands at 4 k-points, spin-polarised): 8.7 to 27 min each on 16 vCPUs (Intel Xeon).", "PBEsol+U single point, 2 runs (12 atoms, 8 k-points, spin-polarised): 21 to 33 s each on 4 vCPUs (Intel Xeon).", "PBEsol+U search for the lowest filling of the orbitals (12 atoms, 8 k-points, spin-polarised, light settings): 58 s on 4 vCPUs (Intel Xeon).", "r²SCAN+rVV10 single point with independent-particle optics, 2 runs (12 atoms, 112 k-points, spin-polarised): 2.9 min (1 k-point for the optics, 32 empty bands) and 23 min (76 empty bands, k·p interpolation between the k-points) on 16 vCPUs (Intel Xeon).", "Together these used 17 vCPU-hours."]}}